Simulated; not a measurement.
{"formula": "Ba4Pd2Zn3", "space_group": "C2/m", "property": "orbital make-up of the electronic states", "method": {"name": "r²SCAN, with Löwdin's projections of the states", "program": "our DFT code", "known_error": "In our tests on 61 crystals, our DFT code and VASP agreed within 0.05 eV on a centre and 1 point on a share nine times in ten, but another choice of orbitals often changes a share by 10 to 60% of itself, and typically moves a centre by 0.1 eV, or by 0.3 for an early metal's d and 0.7 for a metal's p."}, "notes": ["Our DFT code projects the states on free atoms' orbitals, made orthogonal by Löwdin's method, and our own script averages over energy, so counts and shares are approximate."], "caution": "The crystal's structure or ground state is in some doubt; see the notes after the results.", "structure": {"cell": {"a": 17.163, "b": 4.276, "c": 7.923, "beta": 110.05}, "sites": [["Ba", "4i", 0.23, 0, 0.1867], ["Ba", "4i", 0.4233, 0, 0.6083], ["Pd", "4i", 0.4178, 0, 0.0457], ["Zn", "2a", 0, 0, 0], ["Zn", "4i", 0.0906, 0, 0.7709]], "relaxed_in": "r²SCAN", "starting_structure": "a calculated one from the Alexandria database"}, "values": {"filled_shells": null, "shares_at_the_fermi_level_percent": null}, "ground_state": {"method": "r²SCAN", "program": "our DFT code", "energy_above_hull_meV_per_atom": 68, "magnetic_order": "ferromagnetic", "kind_of_order_is_decided_in_this_method": false}, "notes_on_the_results": {"notes": ["A run for this analysis departs from the ground state's: a moment differs by 0.53 μB. So one of the two isn't converged, or they are in different states. For that reason its figures, which follow, don't count as the crystal's values. Filled states per atom, of the shells that this analysis covers, with their centre, and in brackets their mean energies around the 10% and the 90% mark: Ba 5p, 6.0 electrons at −14.30 eV (−14.73 to −13.98); Pd 4d, 9.6 electrons at −2.99 eV (−3.97 to −2.26); Zn 3d, 10.0 electrons at −7.25 eV (−7.51 to −7.08). Energies are from the Fermi level, and states are counted down to −12 eV, or −17 for Ba 5p and Zn 3d. A shell may have gaps between its marks, and a little weight in a distant band can pull either one far out.", "A run for this analysis departs from the ground state's: a moment differs by 0.53 μB. So one of the two isn't converged, or they are in different states. For that reason its figures, which follow, don't count as the crystal's values. States at the Fermi level, per eV and per atom of each element: Ba 5d 0.969, Pd 4d 0.134 and Zn 3d 0.006. So the states there are 63% Ba 5d, 4% Pd 4d and 32% in other orbitals. The d shell of Ba is wide enough to take in part of its neighbours' states, so its share can be too high. All the states, of both spins, per eV and atom: 0.680 at the Fermi level. Below it they average 0.778 over 0.3 eV and 0.527 over 1.5 eV, and above it 0.776 and 0.844. Within 1.5 eV of the Fermi level, and averaged over about 0.1 eV, that density is highest (1.18) at +1.25 eV. It is lowest (0.33) at the lower end of that range.", "The remaining notes are on the crystal's structure and ground state.", "The magnetic order is undecided, since the lowest states are too close to rank with confidence. DFT often gives a metal weak moments that the real one lacks, so this one's may not be real."]}, "run_times": {"this_property": ["Our DFT code, r²SCAN single point with density of states, 8 runs (9 atoms, 2,304-point k-mesh for the density of states, spin-polarised): from 2.9 min (405 k-points) to 8.2 min (1,183 k-points) on 16 vCPUs (AMD EPYC), summing to 40 min.", "Of these, the runs added for the analysis of the shells (methods run: r²SCAN) used 5.5 vCPU-hours.", "Of these, the runs added for the analysis of the Fermi level (methods run: r²SCAN) used 5.2 vCPU-hours.", "A calculation may also rest on runs that weren't added for it."]}}